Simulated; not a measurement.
{"formula": "Y3Al5O12", "space_group": "Ia-3d", "property": "refractive index and optical absorption", "method": {"name": "r²SCAN by independent particles, moved to HSE06's gap, without excitons, local fields, phonons or spin–orbit coupling", "program": "dft", "known_error": "In our tests on 54 crystals with direct gaps over 1.2 eV, it missed the refractive index measured below the gap by 3% on average, while Abbe numbers were about a quarter too high, and absorption near the edge was often only half the measured."}, "notes": ["The onsets share the error of HSE06's gap. In our tests on 19 crystals other than halides to which it gave over 6 eV, HSE06 missed the measured gap, mostly an edge of absorption, by 0.65 eV on average, and was usually too narrow.", "The remaining notes are on the crystal's structure and ground state.", "The gap in r²SCAN is typically 20 to 30% too narrow, by our tests."], "values": {"refractive_index_at_long_wavelengths": 1.79, "electronic_permittivity": 3.21, "refractive_index_at_589_nm": 1.81, "abbe_number": 64, "onset_of_direct_absorption_at_1_per_μm_eV": 6.82, "onset_above_band_gap_eV": 0.56, "onset_of_direct_absorption_at_10_per_μm_eV": 7.64, "direct_absorption_at_589_nm_per_μm": 0, "efficiency_of_an_ideal_solar_cell_0.5_μm_thick_by_direct_absorption_percent": 0.0}, "measured": ["The measured refractive index is 1.804, for light of 2,000 nm, by minimum deviation in a prism, on a single crystal (Bond, Journal of Applied Physics, 1965).", "An index that is measured with visible or near-infrared light lies above its long-wavelength limit, and the more so the nearer the light is to the gap.", "Measured: electronic permittivity 3.5 (garnet).", "Measured: refractive index 1.834 (garnet, single crystal, at 589 nm).", "Measured: refractive index 1.823 (garnet, at 1064 nm)."], "structure": {"cell": {"a": 12.01}, "sites": [["Y", "24c", 0.125, 0, 0.25], ["Al", "16a", 0, 0, 0], ["Al", "24d", 0.375, 0, 0.25], ["O", "96h", 0.0307, 0.0504, 0.6489]], "relaxed_in": "r²SCAN", "starting_structure": "a measured one from the Crystallography Open Database"}, "ground_state": {"method": "r²SCAN", "program": "dft", "energy_above_hull_meV_per_atom": 0, "magnetic_order": "none"}, "notes_on_the_results": {"notes": ["Every transition is moved up by 1.16 eV, which makes the least direct gap 6.25 eV, as in HSE06. That is also its band gap.", "The transition across r²SCAN's least direct gap, at Γ, is forbidden or nearly so: its Kane energy 2|p|²/m is under 0.01 eV. The first transition at that point whose mean Kane energy is 1 eV or more lies 0.59 eV higher.", "Direct absorption that is under 1 per μm, but can still matter in a thick piece, begins at the least direct gap of 6.25 eV.", "Up to 13 eV, the mean ε₂, smoothed, has a peak of 6.7 at 10.5 eV."]}, "run_times": {"this_property": ["HSE06 single point (80 atoms, 2×2×2 k-mesh): 4.7 min on 16 vCPUs (Intel Xeon).", "r²SCAN single point with independent-particle optics, 2 runs (80 atoms, 3×3×3 k-mesh): 37 s (1 k-point for the optics, 194 empty bands) and 9.1 min (262 empty bands) on 16 vCPUs (Intel Xeon).", "Together these used 3.8 vCPU-hours."]}}